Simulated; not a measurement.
{"formula": "RbMgH2F", "space_group": "P4/mmm", "property": "refractive index and optical absorption", "method": {"name": "r²SCAN by independent particles, moved to HSE06's gap, without excitons, local fields, phonons or spin–orbit coupling", "program": "dft", "known_error": "In our tests on 54 crystals with direct gaps over 1.2 eV, it missed the refractive index measured below the gap by 3% on average, while Abbe numbers were about a quarter too high, and absorption near the edge was often only half the measured."}, "notes": ["The onsets share the error of HSE06's gap. In our tests on 150 semiconductors to which it gave 1 to 4 eV, HSE06 missed the measured gap by 0.3 eV on average, and was up to about 1 eV too narrow in ionic ones.", "The remaining notes are on the crystal's structure and ground state.", "The gap in r²SCAN is typically 20 to 30% too narrow, by our tests."], "structure": {"cell": {"a": 4.078, "c": 4.098}, "sites": [["Rb", "1a", 0, 0, 0], ["Mg", "1d", 0.5, 0.5, 0.5], ["H", "2e", 0, 0.5, 0.5], ["F", "1c", 0.5, 0.5, 0]], "relaxed_in": "r²SCAN", "starting_structure": "a calculated one from the Alexandria database"}, "values": {"refractive_index_at_long_wavelengths": 1.66, "electronic_permittivity": 2.77, "refractive_index_at_589_nm": 1.69, "refractive_index_at_589_nm_by_polarisation": {"across c": 1.72, "along c": 1.63}, "birefringence_at_long_wavelengths": 0.073, "birefringence_at_589_nm": 0.085, "abbe_number": 35, "onset_of_direct_absorption_at_1_per_μm_eV": 5.13, "onset_above_band_gap_eV": 1.29, "onset_of_direct_absorption_at_10_per_μm_eV": 5.99, "direct_absorption_at_589_nm_per_μm": 0, "efficiency_of_an_ideal_solar_cell_0.5_μm_thick_by_direct_absorption_percent": 0.0}, "ground_state": {"method": "r²SCAN", "program": "dft", "energy_above_hull_meV_per_atom": 25, "magnetic_order": "none"}, "notes_on_the_results": {"notes": ["Every transition is moved up by 0.60 eV, which makes the least direct gap 5.12 eV, as in HSE06. The band gap in HSE06 is 3.85 eV, and without phonons nothing is absorbed between the two.", "The transition across r²SCAN's least direct gap, at M, is allowed: its Kane energy 2|p|²/m is 5.09 eV, as a mean over polarisations (7.6 across c and 0.00 along c). That is summed over the 2 transitions within about 0.03 eV of the lowest.", "Some polarisation reaches 1 per μm at 5.12 eV, and at 6.54 eV all of them do, a spread of 1.42 eV. By axis, it is first reached at 5.12 eV across c and 6.54 eV along c.", "Up to 12 eV, the mean ε₂, smoothed by 0.1 eV, has peaks of 4.0 at 7.6 eV and 3.5 at 9.4 eV."]}, "run_times": {"this_property": ["HSE06 single point with band energies (5 atoms, 5×5×5 k-mesh, bands at 2 k-points): 7 s on 16 vCPUs (Intel Xeon).", "r²SCAN single point with independent-particle optics (5 atoms, 250 k-points, 30 bands, k·p interpolation between the k-points): 30 s on 4 vCPUs (Intel Xeon).", "r²SCAN single point with independent-particle optics (5 atoms, 250 k-points, 1 k-point for the optics, 11 empty bands): 6 s on 4 vCPUs (Intel Xeon).", "Together these used 4.3 vCPU-minutes."]}}